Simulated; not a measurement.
{"formula": "Ta2PtS5", "space_group": "Cmcm", "property": "optical response and colour of a metal", "method": {"name": "r²SCAN+rVV10", "program": "dft", "known_error": "In our tests on 21 metals, its reflectance near 633 nm missed the measured one by 4 percentage points in the median, but by 19 to 28 in copper, TiN and AuAl₂, and in an earlier test by 38 in VN."}, "notes": ["The spectrum is that of independent particles, without local fields or spin–orbit coupling. The free electrons' damping isn't calculated, but taken as 0.1 eV. The transitions between bands are smeared by 0.1 eV, and their lifetimes, which would smooth peaks and dips, are left out.", "A reflectance is a flat surface's at normal incidence, and the colour is that of its mirror reflection in daylight. They and ε are means over polarisations. The film is free-standing and has that mean ε, and the sunlight is AM1.5G. The sphere is far smaller than the wavelength, and a value for a range is a mean over photon energy.", "Local fields would change ε most for light polarised perpendicular to its layers."], "caution": "Some of these results are doubtful; see the notes after them.", "structure": {"cell": {"a": 3.474, "b": 12.43, "c": 15.26}, "sites": [["Pt", "4c", 0, 0.182, 0.25], ["Ta", "8f", 0, 0.2865, 0.6081], ["S", "4c", 0, 0.8171, 0.25], ["S", "8f", 0, 0.0744, 0.1218], ["S", "8f", 0, 0.3414, 0.0528]], "relaxed_in": "r²SCAN+rVV10", "starting_structure": "a guess, made by putting other elements into another crystal's structure, and relaxing or resizing it with learned potentials"}, "values": {"unscreened_plasma_energy_of_free_electrons_eV": null, "polarisation_of_plasmon_and_onset": "none, as they are those of the mean ε", "lowest_plasmon_eV": null, "interband_onset_eV": null, "reflectance_percent": {"450 nm": 33, "550 nm": 32, "633 nm": 32, "650 nm": 32}, "permittivity_at_633_nm": {"ε1": 10, "ε2": 6.4}, "interband_ε2": {"0.5 eV": 3.1, "0.75 eV": 1.6, "1 eV": 3.2, "1.25 eV": 7.7, "1.5 eV": 9.9, "2 eV": 6.4, "3 eV": 9.0, "5 eV": 6.7}, "colour_CIELAB": {"L*": 64, "a*": 1, "b*": -2, "C*": 2}, "sunlight_absorbed_by_an_opaque_piece_percent": 66, "daylight_through_a_10_nm_film_percent": 45, "width_of_hyperbolic_range_eV": 0.0, "absorption_of_a_small_sphere_in_water_um2_per_um3": {"400 to 700 nm": 8.2, "700 to 1350 nm": 3.3}, "mean_interband_ε2_from_800_to_2500_nm": 5.2}, "ground_state": {"method": "r²SCAN+rVV10", "program": "dft", "energy_above_hull_meV_per_atom": 104, "magnetic_order": "none"}, "notes_on_the_results": {"notes": ["In this method it is a semimetal, whose few free carriers depend on how the Fermi level is smeared. Their plasma energy comes out about 0.5 eV (0.8 along a, 0.1 along b and 0.4 along c), which is too rough to count as a value, and the plasmon gets none either.", "Up to 8 eV, the mean ε₂ of the transitions between bands has local peaks of 13 at 1.4 eV, 9.3 at 3.1 eV, 7.7 at 4.7 eV and 9.0 at 5.6 eV. It is already over 1 at 0.3 eV, the lowest energy that is looked at, so no onset is given.", "At 633 nm, by axis, ε is 7.5 + 8.5i along a, 7.3 + 3.5i along b and 16 + 7.3i along c. Depending on the polarisation, it reflects 34% along a, 24% along b and 38% along c, a contrast of 14 points.", "The absorption of a small sphere of it in water has no strong, clear peak between 0.5 and 5 eV, but rises to 34 μm² per μm³ by 5 eV. The sphere's plasmon needs ε₁ near −3.5 and a small ε₂.", "From 7.05 eV to 8 eV, the highest that is looked at, ε₁ is negative for one polarisation and positive for another, and that is the widest of several such stretches. But to count as hyperbolic it has to be larger in size than ε₂ in both, and no such range is 0.05 eV wide. Within that stretch it comes nearest at 7.21 eV, where ε is −1.7 + 7.8i along a, 1.8 + 8.6i along b and 0.60 + 7.2i along c.", "The remaining notes are on the crystal's structure and ground state.", "The ground state's bands, in r²SCAN+rVV10, touch or overlap only slightly, and that functional can close a real gap."]}, "run_times": {"this_property": ["r²SCAN+rVV10 single point with independent-particle optics (16 atoms, 240 k-points, 199 bands, k·p interpolation between the k-points): 79 s on 16 vCPUs (Intel Xeon)."]}}